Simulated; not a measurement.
{"formula": "PrFe2Si2", "space_group": "I4/mmm", "property": "plasma frequency and Fermi velocity", "method": {"name": "r²SCAN", "program": "Our DFT code and BoltzTraP2 26.3.1", "known_error": "In our tests on 28 metals, its plasma frequencies missed the measured ones by 13% in the median and were mostly too high, most of all in the magnets Fe and FeSn, at 1.7 and 2.6 times the measured."}, "notes": ["BoltzTraP2 interpolated the bands from 264 irreducible k-points. The sums over the Fermi surface are at 300 K, without spin–orbit coupling. The plasma frequency is Drude's, unscreened. All electrons are taken to have one mean free path λ, which isn't calculated. Correlations that make electrons heavier are left out.", "These are the figures of the magnetic order that is given, and can change much with that order.", "The remaining notes are on the crystal's structure and ground state.", "Pr is calculated as trivalent, with its 4f electrons held in the core, so their moment and levels are left out. Its PAW file is pslibrary's, regenerated with an added f projector that was set by agreement with VASP.", "r²SCAN puts the magnetic metals Cr, Fe and Co too low in energy beside many of their compounds, so one that has been made can seem unstable, most of all where that element is among its competing phases.", "r²SCAN can give a metal moments that are too large, or that the real one lacks, and can choose the wrong order."], "structure": {"cell": {"a": 3.986, "c": 10.545}, "sites": [["Pr", "2a", 0, 0, 0], ["Fe", "4d", 0, 0.5, 0.25], ["Si", "4e", 0, 0, 0.3811]], "relaxed_in": "r²SCAN", "starting_structure": "a measured one from the Crystallography Open Database"}, "values": {"plasma_frequency_eV": 3.87, "rms_fermi_velocity_1e5_m_per_s": 5.81, "resistivity_times_mean_free_path_1e-16_ohm_m2": 21.5, "lowest_plasma_frequency_eV": 3.52, "highest_plasma_frequency_eV": 4.48, "resistivity_times_mean_free_path_along_best_axis_1e-16_ohm_m2": 18.2, "resistivity_times_mean_free_path_along_worst_axis_1e-16_ohm_m2": 23.7, "spin_polarisation_of_current_percent": 79}, "ground_state": {"method": "r²SCAN", "program": "our DFT code", "energy_above_hull_meV_per_atom": 9, "magnetic_order_without_4f_moments": "ferromagnetic"}, "notes_on_the_results": {"notes": ["The plasma frequency is 3.52 eV in the ab plane and 4.48 along c, with a root mean square of 3.87.", "The resistivity times λ is 23.7 × 10⁻¹⁶ Ω m² in the ab plane and 18.2 along c, with a harmonic mean of 21.5.", "The mean plasma frequency is 3.66 eV for the majority spin and 1.26 eV for the minority spin, which add in squares. In these sums the two spins have 0.16 and 0.13 states per eV and atom, with root-mean-square velocities of 7.39 and 2.82 × 10⁵ m/s. With one relaxation time, the current's spin polarisation is 79%, in favour of the majority spin."]}, "run_times": {"this_property": ["Our DFT code, r²SCAN single point with band energies (5 atoms, 1,125 k-points, bands at 89 k-points, spin-polarised): 14 s on 4 vCPUs (AMD EPYC).", "Our DFT code, r²SCAN single point with band energies, 2 runs (5 atoms, 1,125 k-points, spin-polarised): 8 s (bands at 264 k-points) and 8 s (bands at 320 k-points) on 16 vCPUs (AMD EPYC).", "BoltzTraP2, band interpolation and Boltzmann transport, 2 runs (5 atoms, 7 bands): 8 s (89 irreducible k-points) and 11 s (264 irreducible k-points) on 4 vCPUs (AMD EPYC).", "Together these used 6.5 vCPU-minutes."]}}